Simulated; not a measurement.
{"formula": "Cs2KTlF6", "space_group": "Fm-3m", "property": "effective masses", "method": {"name": "r²SCAN without spin–orbit coupling or phonons, as the bare bands' conductivity masses, averaged over each edge's carriers at 300 K", "program": "The DFT code and BoltzTraP2 26.3.1", "known_error": "We have no test on bands as narrow as its holes', whose masses depend strongly on the functional, and whose real carriers often hop as small polarons, while in our tests the electrons' masses of 12 semiconductors were 8% off HSE06's."}, "notes": ["The distance to the next band is the least at one k-point, among the states within 0.1 eV of the edge.", "The remaining notes are on the crystal's structure and ground state.", "The gap of a halide in r²SCAN is typically 25 to 35% too narrow, by our tests."], "structure": {"cell": {"a": 9.394}, "sites": [["Cs", "8c", 0.25, 0.25, 0.25], ["K", "4a", 0, 0, 0], ["Tl", "4b", 0.5, 0.5, 0.5], ["F", "24e", 0.2693, 0, 0]], "relaxed_in": "r²SCAN", "starting_structure": "a calculated one from the Materials Project"}, "values": {"electron_mass_mₑ": 0.88, "electron_density_of_states_mass_mₑ": 0.84, "effective_density_of_conduction_states_at_300_K_per_cm3": 1.9e+19, "conduction_bottom_at": "Γ", "distance_to_the_next_conduction_band_eV": 3.71, "hole_mass_mₑ": 3.7, "hole_density_of_states_mass_mₑ": 20, "effective_density_of_valence_states_at_300_K_per_cm3": 2.2e+21, "valence_top_at": "L", "distance_to_the_next_valence_band_eV": 0.0}, "ground_state": {"method": "r²SCAN", "program": "dft", "energy_above_hull_meV_per_atom": 0, "magnetic_order": "none"}, "notes_on_the_results": {"notes": ["Two bands meet at the valence top, to within 5 meV."]}, "run_times": {"this_property": ["r²SCAN single point with band energies, 3 runs (10 atoms, 4×4×4 k-mesh): from 7 s (bands at 1 k-point) to 12 s (bands at 20 k-points) on 4 vCPUs, summing to 30 s.", "r²SCAN single point with band energies, 3 runs (10 atoms, 4×4×4 k-mesh): from 5 s (bands at 124 k-points) to 8 s (bands at 320 k-points) on 16 vCPUs (AMD EPYC), summing to 20 s.", "BoltzTraP2, band interpolation and Boltzmann transport (10 atoms, 3 bands, 214 irreducible k-points): 4 s on 4 vCPUs (Intel Xeon).", "Together these used 7.6 vCPU-minutes."]}}